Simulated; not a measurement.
{"formula": "CrCoP2", "space_group": "Pmn2_1", "property": "band gap", "method": {"name": "HSE06, without phonons or spin–orbit coupling", "program": "dft", "known_error": "In our tests HSE06 closed several narrow gaps, of up to 0.3 eV, and an optical one of 0.75 eV. A zero can also be false where the real crystal has a lower symmetry."}, "notes": ["The run keeps the crystal's symmetry, so it could miss a gap that needs orbitals or charges to order.", "The remaining notes are on the crystal's structure and ground state.", "r²SCAN puts the magnetic metals Cr, Fe and Co too low in energy beside many of their compounds, so one that has been made can seem unstable, most of all where that element is among its competing phases.", "r²SCAN can give a metal moments that are too large, or that the real one lacks, and can choose the wrong order."], "caution": "Some of these results are doubtful; see the notes after them.", "structure": {"cell": {"a": 3.321, "b": 5.146, "c": 5.78}, "sites": [["Cr", "2a", 0, 0.2431, 0], ["Co", "2a", 0, 0.751, 0.0967], ["P", "2a", 0, 0.0684, 0.3776], ["P", "2a", 0, 0.5487, 0.7211]], "relaxed_in": "r²SCAN", "starting_structure": "a calculated one from the Open Quantum Materials Database"}, "values": {"band_gap_eV": 0.0}, "ground_state": {"method": "r²SCAN", "program": "dft", "energy_above_hull_meV_per_atom": 47, "band_gap_eV": 0.0, "magnetic_order": "ferromagnetic", "kind_of_order_is_decided_in_this_method": false}, "notes_on_the_results": {"notes": ["Neither spin has a gap at the Fermi level in HSE06.", "The moments change markedly in HSE06: one on Co is 0.98 μB, against 0.11 μB in r²SCAN.", "In a metal a hybrid usually overstates the moments of d electrons, so the larger moment needn't be the right one.", "The remaining notes are on the crystal's structure and ground state.", "Another structure of this formula, one built by analogy with a form of MnCoP₂, in space group Pmc2_1, lies 14 meV per atom below the crystal.", "The magnetic order is undecided, since the lowest states are too close to rank with confidence."]}, "run_times": {"this_property": ["HSE06 single point with band energies (8 atoms, 192 k-points, bands at 9 k-points, spin-polarised): 64 s on 16 vCPUs (AMD EPYC).", "HSE06 single point (8 atoms, 192 k-points, spin-polarised): 51 s on 16 vCPUs (AMD EPYC).", "Together these used 31 vCPU-minutes."]}}